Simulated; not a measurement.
{"formula": "CoC4N2H4Cl2", "space_group": "Cmmm", "property": "dielectric response", "method": {"name": "r²SCAN+rVV10 finite displacements for the vibrations and the Born charges, by forces and Berry phases, and HSE06 perturbation theory for the electronic permittivity, at 0 K, in its magnetic order and averaged over that order's domains", "program": "dft", "known_error": "In our tests of this method on magnetic insulators in which HSE06 gave a value, most of them with a U, the electronic permittivity was typically 5% from the measured one (12 crystals, whose mean errors reached 10%), and the static one typically 7% (15, many measured at room temperature, whose mean errors reached 21%), but no tested crystal was molecular or hydrogen-bonded or was made of layers or chains."}, "notes": ["Perturbation theory here doesn't take r²SCAN with spin, so the electronic permittivity is HSE06's, on the same structure.", "Harmonic stretches of bonds to H lie several per cent above the real ones.", "Any group that turns in the real crystal, and would add to the static permittivity, is held here in one orientation.", "The indices and the reflectance, at normal incidence, hold well below the gap and above the vibrations, and the polarisability is by Clausius and Mossotti's relation. A single permittivity is a mean over directions, and the single index and the reflectance follow from the mean electronic permittivity. The principal indices are listed lowest first, and the birefringence is their spread.", "Tensors have x along a and y in the plane of a and b, and a Born tensor is that of the atom at its site's listed position, with a row for each direction of the field.", "The listed frequencies are harmonic, at Γ and transverse, with each degenerate set given once, and a negative one is imaginary. Stability away from Γ wasn't calculated.", "The remaining notes are on the crystal's structure and ground state.", "Without a U, the gap in r²SCAN+rVV10 of a compound with moments on an open d shell can be several times too narrow.", "r²SCAN+rVV10 can choose the wrong magnetic order, or give one to a crystal that really has none."], "caution": "Some of these results are doubtful; see the notes after them.", "values": {"static_permittivity": 4.35, "electronic_permittivity": 3.26, "ionic_permittivity": 1.09, "refractive_index": 1.81, "principal_refractive_indices": [1.694, 1.825, 1.892], "birefringence": 0.198, "reflectance_below_the_gap": 0.082, "electronic_polarisability_Å3_per_formula_unit": 15.0, "static_permittivity_tensor": [[4.09, 0, 0], [0, 4.18, 0], [0, 0, 4.79]], "electronic_permittivity_tensor": [[3.58, 0, 0], [0, 3.33, 0], [0, 0, 2.87]], "born_charges_e": [{"site": "Co", "mean": 1.71, "tensor": [[1.07, 0, 0], [0, 1.6, 0], [0, 0, 2.45]]}, {"site": "C", "mean": 0.07, "tensor": [[0.04, 0.01, 0], [-0.71, 0.1, 0], [0, 0, 0.09]]}, {"site": "N", "mean": -0.24, "tensor": [[-0.22, 0, 0], [0, -0.17, 0], [0, 0, -0.34]]}, {"site": "H", "mean": 0.17, "tensor": [[0.16, 0.03, 0], [0.12, 0.15, 0], [0, 0, 0.19]]}, {"site": "Cl", "mean": -1.09, "tensor": [[-0.71, 0, 0], [0, -1.12, 0], [0, 0, -1.44]]}], "infrared_active_frequencies_cm-1": [154, 170, 182, 204, 246, 269, 492, 790, 1071, 1118, 1138, 1268, 1437, 1506, 3224, 3232], "permittivity_that_each_adds": [0.0, 0.07, 0.16, 0.58, 0.19, 0.0, 0.04, 0.02, 0.0, 0.0, 0.0, 0.0, 0.02, 0.0, 0.0, 0.0], "other_optical_frequencies_cm-1": [-48, 144, 150, 180, 222, 228, 370, 659, 722, 757, 865, 948, 976, 1058, 1225, 1341, 1550, 1631, 3230, 3242], "highest_polar_longitudinal_frequency_cm-1": 3232}, "structure": {"cell": {"a": 6.994, "b": 12.016, "c": 3.491}, "sites": [["Co", "2a", 0, 0, 0], ["C", "8p", 0.0989, 0.4051, 0], ["N", "4g", 0.3011, 0, 0], ["H", "8p", 0.178, 0.328, 0], ["Cl", "4j", 0, 0.1422, 0.5]], "relaxed_in": "r²SCAN+rVV10", "starting_structure": "a measured one from the Crystallography Open Database"}, "ground_state": {"method": "r²SCAN+rVV10", "program": "dft", "energy_above_hull_meV_per_atom": 182, "magnetic_order": "antiferromagnetic"}, "notes_on_the_results": {"notes": ["Light that passes straight through the layers has indices of 1.694 and 1.892, which differ by 0.198.", "For a field straight across the layers the static permittivity is 4.18. Of the 1.09 that the ions add to the mean permittivity, 0.58 comes from the vibration at 204 cm⁻¹ (kinetic energy 53% Cl and 46% Co), 0.19 from that at 246 cm⁻¹ (62% Co and 37% Cl) and 0.16 from that at 182 cm⁻¹ (64% Cl and 26% Co).", "The lowest optical vibration's kinetic energy is 75% C and 24% H, and the highest one's 91% H.", "The lowest frequency is too near zero to tell whether the crystal would distort, since for such a vibration a real one under 60 cm⁻¹ can't be told from an imaginary one.", "The structure's symmetry forbids piezoelectricity.", "For comparison, the crystal was relaxed again and calculated wholly in PBEsol, with a U of 3.32 eV on Co, without dispersion forces. Its volume there is 4.5% larger. Its gap on the k-mesh is then 1.70 eV. That gives a mean electronic permittivity of 3.51 and a static one of 4.74, with the lowest vibration at 59i cm⁻¹. That relaxation, and any run in PBEsol with phonons or Berry phases, count in this record's times, but not in its values.", "The remaining notes are on the crystal's structure and ground state.", "In its magnetic order, a distortion strains the crystal by up to 0.4% and shifts atoms by up to 0.02 Å, which is averaged out in the structure that is given."]}, "run_times": {"this_property": ["r²SCAN+rVV10 finite-difference Γ-point phonons with their ground state (26 atoms, 60 k-points, spin-polarised): 17 min on 16 vCPUs (Intel Xeon).", "r²SCAN+rVV10 single point with Berry-phase polarisation, 27 runs (26 atoms, 135 k-points, spin-polarised): 7 s to 1.9 min each on 16 vCPUs, summing to 24 min.", "HSE06 single point (26 atoms, 16 k-points, spin-polarised): 17 s on 16 vCPUs (Intel Xeon).", "HSE06 DFPT permittivity and Born charges with their ground state (26 atoms, 16 k-points, further k-points of its own for the field's response, spin-polarised): 6.0 min on 32 vCPUs (Intel Xeon).", "PBEsol+U single point, 2 runs (26 atoms, 36 k-points, spin-polarised): 23 to 26 s each on 4 vCPUs (Intel Xeon).", "PBEsol+U search for the lowest filling of the orbitals (26 atoms, 18 k-points, spin-polarised, light settings): 86 s on 4 vCPUs (Intel Xeon).", "PBEsol+U relaxation, 2 runs (26 atoms, spin-polarised): 9 s (128 k-points, 2 steps) and 20 s (36 k-points, 11 steps) on 16 vCPUs.", "PBEsol+U single point with band energies, 3 runs (26 atoms, 128 k-points, spin-polarised): from 12 s (bands at 44 k-points) to 29 s (bands at 10 k-points) on 16 vCPUs, summing to 64 s.", "PBEsol+U DFPT Γ-point phonons, permittivity and Born charges with their ground state (26 atoms, 60 k-points, 240-point k-mesh for the field's response in a reduced basis, spin-polarised): 29 min on 16 vCPUs (Intel Xeon).", "Together these used 22 vCPU-hours."]}}